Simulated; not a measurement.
{"formula": "Cd(OH)Cl", "space_group": "P6_3mc", "property": "Seebeck coefficient against doping and temperature", "of": {"carriers": "holes"}, "method": {"name": "Boltzmann equation at a constant relaxation time, on HSE06's bands with spin–orbit coupling, as our own script fitted them to its levels and r²SCAN's", "program": "The DFT code and BoltzTraP2 26.3.1", "known_error": "In our only tests with gaps over 1 eV in r²SCAN, on three oxides and TiCoSb, whose gaps reach 2.2 eV, it fell short of all 14 measured coefficients, typically by a third. Our checks add no k-points between the lines that a note describes, so a value can occasionally be off by several times what they show, above all where many bands cross near an edge, as in a supercell."}, "notes": ["Each mass is that of one parabolic band with as many holes and the same conductivity or Seebeck coefficient.", "The values without an axis are for grains of all orientations side by side.", "While one sign of carrier conducts, the coefficient depends on how the relaxation time changes with energy, and not on its length. The second set of values has scattering in proportion to the density of states, which in doped crystals missed measurements by more, nearly always falling short, and sometimes had the wrong sign.", "Doping only moves the Fermi level in the static crystal's bands, which is crude at 10²¹ per cm³. Phonon drag and polarons are left out, and whether the crystal can be so doped or so heated isn't calculated.", "The remaining notes are on the crystal's structure and ground state.", "The gap in r²SCAN+rVV10 is typically 20 to 30% too narrow, by our tests."], "caution": "Some of these results are doubtful; see the notes after them.", "values": {"net_doping_per_cm3": [1e+18, 1e+19, 1e+20, 1e+21], "seebeck_coefficient_microvolt_per_K": {"300 K": [781, 582, 385, 189], "600 K": [840, 642, 443, 245], "900 K": [872, 673, 475, 276]}, "seebeck_coefficient_with_scattering_by_density_of_states_microvolt_per_K": {"300 K": [675, 478, 292, 152], "600 K": [795, 596, 399, 209], "900 K": [840, 641, 443, 247]}, "seebeck_coefficient_by_axis_microvolt_per_K": {"a": {"300 K": [782, 583, 386, 190], "600 K": [838, 640, 441, 242], "900 K": [868, 669, 471, 272]}, "c": {"300 K": [778, 579, 382, 188], "600 K": [847, 648, 450, 253], "900 K": [886, 688, 489, 292]}}, "conductivity_over_relaxation_time_1e18_per_ohm_m_s": {"300 K": [0.012, 0.12, 1.2, 12], "600 K": [0.011, 0.11, 1.1, 11], "900 K": [0.0097, 0.097, 0.97, 9.5]}, "conductivity_over_relaxation_time_by_axis_1e18_per_ohm_m_s": {"a": {"300 K": [0.014, 0.14, 1.4, 15], "600 K": [0.013, 0.13, 1.3, 13], "900 K": [0.011, 0.11, 1.1, 11]}, "c": {"300 K": [0.0073, 0.073, 0.73, 7.5], "600 K": [0.007, 0.07, 0.7, 7.0], "900 K": [0.0064, 0.064, 0.64, 6.3]}}, "fermi_level_below_the_valence_band_top_eV": {"300 K": [-0.15, -0.09, -0.03, 0.04], "600 K": [-0.37, -0.25, -0.13, -0.01], "900 K": [-0.61, -0.43, -0.26, -0.07]}, "conductivity_mass_in_electron_masses": {"300 K": [2.4, 2.4, 2.4, 2.3], "600 K": [2.5, 2.5, 2.5, 2.5], "900 K": [2.9, 2.9, 2.9, 3.0]}, "seebeck_mass_in_electron_masses": {"300 K": [9.3, 9.3, 9.2, 8.8], "600 K": [7.3, 7.3, 7.3, 7.0], "900 K": [6.2, 6.2, 6.2, 6.1]}, "highest_power_factor_over_relaxation_time_1e10_W_per_m_K2_s": {"300 K": 44, "600 K": 66, "900 K": 72}, "doping_at_that_power_factor_per_cm3": {"300 K": 1e+21, "600 K": 1e+21, "900 K": 1e+21}, "seebeck_coefficient_at_that_power_factor_microvolt_per_K": {"300 K": 189, "600 K": 245, "900 K": 276}, "gap_of_these_bands_eV": 4.04}, "structure": {"cell": {"a": 3.674, "c": 10.079}, "sites": [["Cd", "2b", "1/3", "2/3", 0], ["O", "2a", 0, 0, 0.0773], ["H", "2a", 0, 0, 0.1735], ["Cl", "2b", "1/3", "2/3", 0.3311]], "relaxed_in": "r²SCAN+rVV10", "starting_structure": "a measured one from the Crystallography Open Database"}, "ground_state": {"method": "r²SCAN+rVV10", "program": "dft", "energy_above_hull_meV_per_atom": 0, "magnetic_order": "none"}, "notes_on_the_results": {"notes": ["The bands are r²SCAN's, corrected by a fit to HSE06's own levels at 53 k-points. Near the edges the fit misses a point that is left out of it by about 4 meV, on average.", "The bands have a gap of 4.04 eV, against a gap of 3.15 eV in r²SCAN with spin–orbit coupling.", "Within 0.3 eV of their top, the valence bands have maxima at Γ (one valley), at Γ (one valley, 0.03 eV lower), at A (one valley, shared by 3 bands of one spin, 0.10 eV lower) and at H (2 valleys, 0.24 eV lower). Valleys with a barrier of under 15 meV between them count as one. Where the coupling parts the spins, a valley that is named for a point may lie beside it. Where two bands cross, the interpolation can make the crossing look like a valley.", "The sums count the calculated bands' states within 1.2 eV of the band edges, with BoltzTraP2's limit on the Fermi function's argument (fd._FD_XMAX) set to 60. For the second set, our script finds the mean squared velocity at each energy in bins of 0.005 meV, on up to eight randomly shifted k-meshes.", "BoltzTraP2 interpolated the bands from 261 k-points that symmetry leaves distinct, and misses further points near the edges by about 3 meV. The crystal's lattice planes lie up to 10.1 Å apart, so each k-point near a band edge was put on a line of 16 across the zone, at right angles to those planes. As a check, the sums were repeated with lines of half as many, and with a Fourier series that is smoother from one line to the next, each time with other random shifts. That changes the given tables of Seebeck coefficients and conductivities by 5% or less, with a coefficient's size taken as at least 86 μV/K and at most 500.", "The highest power factor is sought among the dopings of 10¹⁷ to 10²¹ per cm³ that give the coefficient the carriers' own sign, and leave the Fermi level within 0.5 eV of the gap. At 300, 600 and 900 K it is still rising at one of those limits."]}, "run_times": {"this_property": ["r²SCAN single point, 2 runs (8 atoms): 6 s (108 k-points) and 10 s (400 k-points) on 4 vCPUs (AMD EPYC).", "r²SCAN single point with band energies, 2 runs (8 atoms, 108 k-points): 5 s (bands at 3 k-points) and 9 s (bands at 63 k-points) on 4 vCPUs (AMD EPYC).", "r²SCAN+SOC single point with band energies, 2 runs (8 atoms, 108 k-points): 5 s (bands at 42 k-points) and 13 s (bands at 116 k-points) on 16 vCPUs (AMD EPYC).", "r²SCAN+SOC single point with band energies, 2 runs (8 atoms, 108 k-points): 18 s (bands at 10 k-points) and 19 s (bands at 6 k-points) on 4 vCPUs (Intel Xeon).", "Gaussian-process model of a hybrid's correction to the bands, 3 runs: 2 to 3 s each on 4 vCPUs (Intel Xeon), summing to 7 s.", "HSE06+SOC single point with band energies, 2 runs (8 atoms, 50 k-points, light settings): 76 s (bands at 19 k-points) and 87 s (bands at 24 k-points) on 16 vCPUs (AMD EPYC).", "r²SCAN+SOC single point with band energies (8 atoms, 108 k-points, bands at 145 k-points): 16 s on 16 vCPUs (Intel Xeon).", "BoltzTraP2, band interpolation and Boltzmann transport, 3 runs (8 atoms, 20 bands): from 44 s (153 irreducible k-points) to 47 s (261 irreducible k-points) on 4 vCPUs (Intel Xeon), summing to 2.2 min.", "BoltzTraP2, band interpolation and search for valleys (8 atoms, 20 bands, 122 irreducible k-points): 5 s on 4 vCPUs (Intel Xeon).", "Together these used 67 vCPU-minutes."]}}